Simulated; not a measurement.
{"material": "Pm-3m Pd₃Sn(100) on Fm-3m Pb(100)", "family": "joints between two conductors", "design": {"substrate": "Pb", "film": "Pd3Sn", "fit": 1}, "method": "One abrupt interface between two stoichiometric slabs in vacuum, at 0 K, with the film strained to the substrate. Each crystal was relaxed beforehand in r²SCAN+rVV10 in VASP. The learned potential PET-MAD ranked its faces and endings, and with D3 chose the arrangement, and but for a ferromagnet set the film's thinning and inner displacements and each slab's far face, which DFT holds as they are. r²SCAN+rVV10 in our DFT code (PAW, 480 eV, dipole correction) relaxed up to 6 Å on each side of the interface, and the same atoms of each slab alone, for up to three pairs of endings. The values are those of the pair with the highest work of separation less what its two cuts cost in the potential.", "check_against_measurements": {"summary": "The works were compared with published values for 30 pairs. The 6 pairs of solid elements, whose values rest on estimated surface energies, were 0.27 J/m² off (root mean square), but the 24 of a metal on a carbide, nitride or boride, mostly measured as liquid drops and then raised by 28% (the median by which the solid metals' calculated surface energies exceed their liquids' measured surface tensions), were 1.3 J/m² too high on average, and their differences hardly beat predicting none (1.15 against 1.26 J/m²). The work functions of 41 faces, nearly all of elements, were 0.31 eV off, and 0.11 eV too low on average. Works between other compounds, and the distance, are unchecked. About a fifth of the library was added after this comparison: most of its magnets, ordered alloys and semimetals, every crystal of over 24 atoms, and those with Pr, Nd or a noble gas.", "properties": {"work of separation": {"bar": "missed, with an error in a change of 1.18 J/m², against a bar of 0.45 and 1.44 for predicting no change", "least_change_taken_as_resolved": "1.45 J/m²"}, "contact potential": {"bar": "missed, with an error in a change of 0.41 eV, against a bar of 0.30 and 0.82 for predicting no change", "least_change_taken_as_resolved": "0.45 eV"}}}, "known_limit": "Where a line on other endings gives only their values, their warnings weren't printed. Such an ending may have a field, charge in its bands, next to no gap or rearranged atoms, as about half of those in a test of junctions did.", "warnings": ["Nothing tests whether the two crystals would react, or whether this interface could be grown. Other faces, endings or oxygen contents can give very different values."], "substrate": {"formula": "Pb", "space_group": "Fm-3m", "lattice_lengths_A": [4.963, 4.963, 4.963], "face": "(100)", "cells_in_the_ending": 1, "outer_planes_before_relaxing": "Pb, Pb at 2.5 Å", "bare_work_function_eV": 3.93}, "film": {"formula": "Pd3Sn", "space_group": "Pm-3m", "lattice_lengths_A": [3.993, 3.993, 3.993], "face": "(100)", "cells_in_the_ending": 1, "outer_planes_before_relaxing": "Pd₂, PdSn at 2.0 Å", "bare_work_function_eV": 4.99}, "fit": "4 cells of Pd₃Sn(100) on 5 of Pb(100), with [001] along [01-3], in 61.6 Å² and 73 atoms; the film is strained by −1.8% and −1.8% in the plane and +2.0% along its normal", "values": {"work_of_separation_J_per_m2": 2.64, "shortest_distance_across_A": 2.74, "contact_potential_eV": 1.06}, "standard_errors": {}, "definitions": {"work_of_separation_J_per_m2": "The energy to part the interface into two relaxed slabs, with the film still strained.", "shortest_distance_across_A": "The shortest distance between an atom of the substrate and one of the film.", "contact_potential_eV": "The film's work function less the substrate's, on the bare faces that join."}, "search": ["the learned potential PET-MAD, with D3's dispersion, relaxed 32 placings of 2 pairs of endings, and has a work of separation of 2.60 J/m² for this one", "Pd₃Sn ends, before relaxing and in one cell of its face, in Pd₂, PdSn at 2.0 Å"], "other_endings": ["in the same DFT with Pd₃Sn ending in PdSn, Pd₂ at 2.0 Å, which ranks 1.19 J/m² behind: contact potential +0.21 eV and work of separation 1.46 J/m²"], "bonding": "shortest distance across 2.74 Å (Pd–Pb, the film's atom first); contacts within 1.17 times their covalent radii and 0.7 Å of both atoms' shortest: Pd–Pb 32.5 per nm² at 2.74–3.04 Å", "structure": {"cell_A": [[3.509, 7.018, 0.0], [-7.018, 3.509, 0.0], [0.0, 0.0, 35.84]], "symbols": "Pb Pb Pb Pb Pb Pb Pb Pb Pb Pb Pb Pb Pb Pb Pb Pb Pb Pb Pb Pb Pb Pb Pb Pb Pb Pd Sn Pd Pd Pd Sn Pd Pd Pd Sn Pd Pd Pd Sn Pd Pd Pd Sn Pd Pd Pd Sn Pd Pd Pd Sn Pd Pd Pd Sn Pd Pd Pd Sn Pd Pd Pd Sn Pd Pd Pd Sn Pd Pd Pd Sn Pd Pd", "substrate_atoms": 25, "positions_from_the_learned_potential_A": [[-3.51, 3.51, 6.75], [-1.76, 5.26, 9.12], [-3.51, 3.51, 11.69], [-1.74, 5.21, 14.06], [-4.4, 3.04, 16.93], [-3.51, 7.01, 6.75], [-1.76, 8.77, 9.12], [-3.51, 7.02, 11.69], [-1.8, 8.76, 14.06], [-3.03, 6.13, 16.94], [3.51, 7.01, 6.75], [-5.27, 5.26, 9.12], [0.0, 0.0, 11.69], [-5.26, 5.26, 14.13], [-0.48, 0.91, 16.94], [-0.0, 3.51, 6.75], [1.75, 5.26, 9.12], [0.0, 3.51, 11.69], [1.8, 5.28, 14.06], [0.91, 3.99, 16.94], [-0.0, 7.01, 6.75], [-1.76, 1.75, 9.12], [0.0, 7.02, 11.69], [-1.76, 1.8, 14.06], [0.0, 7.02, 16.61], [-4.38, 2.64, 29.09], [-3.51, 8.78, 29.05], [-6.14, 3.52, 27.08], [-1.75, 7.9, 27.08], [-4.39, 2.64, 25.05], [-3.51, 8.78, 25.01], [-6.14, 3.51, 23.0], [-1.75, 7.9, 23.04], [-4.35, 2.56, 21.02], [-3.5, 8.78, 20.98], [-6.12, 3.49, 19.09], [-1.77, 7.92, 18.79], [-2.63, 6.15, 29.09], [-5.26, 5.27, 29.05], [-4.38, 7.02, 27.08], [-3.51, 4.39, 27.08], [-2.63, 6.14, 25.05], [-5.26, 5.27, 25.01], [-4.39, 7.02, 22.99], [-3.51, 4.39, 23.0], [-2.54, 6.18, 21.02], [-5.26, 5.27, 21.0], [-4.4, 7.05, 19.1], [-3.48, 4.41, 19.09], [-0.87, 0.88, 29.09], [0.0, 7.03, 29.05], [-2.63, 1.76, 27.08], [1.76, 6.15, 27.08], [-0.88, 0.88, 25.05], [0.0, 7.02, 25.01], [-2.63, 1.75, 23.04], [1.75, 6.14, 23.04], [-0.97, 0.84, 21.02], [-0.0, 7.03, 20.79], [-2.61, 1.77, 18.79], [1.77, 6.13, 18.79], [0.88, 4.39, 29.09], [-1.75, 3.52, 29.05], [-0.88, 5.27, 27.08], [0.0, 2.64, 27.08], [0.88, 4.39, 25.05], [-1.75, 3.51, 25.01], [-0.88, 5.27, 23.04], [0.0, 2.63, 22.99], [0.83, 4.49, 21.01], [-1.75, 3.51, 20.98], [-0.89, 5.26, 18.79], [-0.03, 2.62, 19.1]], "relaxed_positions_A": [[-3.51, 3.51, 6.75], [-1.76, 5.26, 9.12], [-3.51, 3.51, 11.69], [-1.77, 5.24, 13.96], [-4.47, 3.0, 16.96], [-3.51, 7.01, 6.75], [-1.76, 8.77, 9.12], [-3.51, 7.02, 11.69], [-1.78, 8.79, 13.96], [-3.0, 6.06, 16.96], [3.51, 7.01, 6.75], [-5.27, 5.26, 9.12], [0.0, 0.0, 11.69], [-5.26, 5.26, 14.0], [-0.51, 0.97, 16.96], [-0.0, 3.51, 6.75], [1.75, 5.26, 9.12], [0.0, 3.51, 11.69], [1.77, 5.25, 13.96], [0.96, 4.02, 16.96], [-0.0, 7.01, 6.75], [-1.76, 1.75, 9.12], [0.0, 7.02, 11.69], [-1.74, 1.77, 13.96], [0.0, 7.02, 16.48], [-4.38, 2.64, 29.09], [-3.51, 8.78, 29.06], [-6.14, 3.52, 27.08], [-1.75, 7.9, 27.08], [-4.39, 2.64, 25.05], [-3.51, 8.78, 25.02], [-6.14, 3.51, 23.0], [-1.75, 7.9, 23.05], [-4.35, 2.54, 21.02], [-3.51, 8.78, 20.96], [-6.13, 3.5, 19.11], [-1.77, 7.91, 18.79], [-2.63, 6.15, 29.09], [-5.26, 5.27, 29.06], [-4.38, 7.03, 27.08], [-3.51, 4.39, 27.08], [-2.63, 6.15, 25.05], [-5.26, 5.27, 25.02], [-4.39, 7.02, 22.99], [-3.51, 4.39, 23.0], [-2.53, 6.18, 21.02], [-5.26, 5.27, 21.02], [-4.39, 7.04, 19.11], [-3.5, 4.4, 19.11], [-0.87, 0.89, 29.09], [0.0, 7.03, 29.06], [-2.63, 1.76, 27.08], [1.76, 6.15, 27.08], [-0.88, 0.88, 25.05], [0.0, 7.02, 25.02], [-2.63, 1.76, 23.05], [1.75, 6.15, 23.05], [-0.98, 0.84, 21.02], [-0.0, 7.03, 20.78], [-2.62, 1.77, 18.79], [1.77, 6.14, 18.79], [0.88, 4.39, 29.09], [-1.75, 3.52, 29.06], [-0.88, 5.27, 27.08], [0.0, 2.64, 27.08], [0.88, 4.39, 25.05], [-1.75, 3.51, 25.02], [-0.88, 5.27, 23.05], [0.0, 2.63, 23.0], [0.84, 4.5, 21.02], [-1.75, 3.51, 20.96], [-0.88, 5.26, 18.78], [-0.01, 2.63, 19.11]], "largest_force_eV_per_A": 0.01}, "run_times": ["structure search with the learned potential PET-MAD and D3 (73 atoms): 90 s on 16 vCPUs (Intel Xeon).", "r²SCAN+rVV10 relaxation of a slab in our DFT code, 5 runs (25 to 73 atoms): 25 to 196 s each on 16 vCPUs (AMD EPYC).", "r²SCAN+rVV10 single point of a slab in our DFT code, 5 runs (25 to 73 atoms): 21 to 150 s each on 16 vCPUs (AMD EPYC)."]}